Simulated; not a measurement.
{"formula": "Cs2PaTeI5", "space_group": "I4mm", "property": "relaxed structure and formation energy", "method": {"name": "r²SCAN+rVV10", "program": "dft", "known_error": "On compounds of Pa to Cm in our tests, with or without rVV10, it missed over 50 measured formation enthalpies by 0.07 to 0.08 eV per atom and 147 volumes by 2.2% on average. Its competing phases and elements may have used any of our builds. Put on one zero, their energies agreed within 0.13 meV per atom in nine of ten, but about one magnetic run in fifty ended in another state."}, "notes": ["A learned potential took the relaxation's first steps, and DFT finished it. No distortion of lower symmetry was looked for, except any that an order of spins or orbitals brings, so the crystal may be unstable against one.", "The values with spin–orbit coupling rest on a further run, with no atom moved. All the others leave it out. With Pa to Cm we haven't tested the coupling's effect on the formation energy against measurement, and it can differ much between functionals and between programs.", "The hull is built from a list of measured and predicted phases of these elements, in the same method. Most of those were relaxed by a learned potential and then loosely by DFT, which in a few left the potential's cell as it was.", "In our tests the cohesive energies of Th to Cm missed by up to 1 eV per atom.", "A label such as I1 counts that element's sites, in the structure's order.", "Our list of phases has no other structure of this formula, so none was compared.", "Few compounds of Pa have been made, so a missing competing phase is likelier than usual.", "Protactinium has no stable isotope, so this crystal is radioactive.", "Where empty 5f levels set the gap, that in r²SCAN+rVV10 can be far narrower than a hybrid functional's, and we haven't tested it against measurement.", "With spin–orbit coupling a gap in r²SCAN+rVV10 is usually too narrow, so it needn't be nearer the real one than the gap without."], "values": {"formation_energy_eV_per_atom": -1.386, "energy_above_hull_meV_per_atom": 48, "cohesive_energy_eV_per_atom": 3.41, "band_gap_eV": 1.14, "gap_is_direct": true, "least_direct_gap_eV": 1.14, "density_g_per_cm3": 5.15, "volume_Å3_per_atom": 45.07, "magnetic_order": "none", "formation_energy_with_spin_orbit_eV_per_atom": -1.389, "band_gap_with_spin_orbit_eV": 0.84, "least_direct_gap_with_spin_orbit_eV": 0.88, "dimensions_of_bonding": 3, "is_polar": true, "nearest_neighbours_Å": {"Pa–Te": 2.8, "Pa–I": 2.99, "Cs–Te": 4.13}, "neighbours": {"Cs": "2 Te at 4.13 Å and 10 I (2 at 4.13, 4 at 4.16 and 4 at 4.17 Å) [CsTe₂I₁₀ cuboctahedron]", "Pa": "1 Te at 2.80 Å and 5 I (4 at 2.99 and 1 at 3.04 Å) [PaTeI₅ octahedron]", "Te": "1 Pa at 2.80 Å and 4 Cs at 4.13 Å", "I1": "1 Pa at 3.04 Å and 4 Cs at 4.13 Å", "I2": "1 Pa at 2.99 Å and 4 Cs (2 at 4.16 and 2 at 4.17 Å)"}, "lowest_mixture_of_other_formulas": [{"formula": "Cs2PaI6", "space_group": "Fm-3m", "share_of_atoms": 0.75, "formation_energy_eV_per_atom": -1.514, "structure_is_from": "OQMD"}, {"formula": "CsI", "space_group": "Pm-3m", "share_of_atoms": 0.111, "formation_energy_eV_per_atom": -1.802, "structure_is_from": "the Materials Project"}, {"formula": "PaTe3", "space_group": "P2_1/m", "share_of_atoms": 0.111, "formation_energy_eV_per_atom": -0.881, "structure_is_by_analogy": true}, {"formula": "Te", "share_of_atoms": 0.028}], "energy_above_that_mixture_meV_per_atom": 48}, "structure": {"cell": {"a": 8.269, "c": 11.866}, "sites": [["Cs", "4b", 0, 0.5, 0], ["Pa", "2a", 0, 0, 0.2381], ["Te", "2a", 0, 0, 0.002], ["I", "2a", 0, 0, 0.4944], ["I", "8c", 0.2551, 0.2551, 0.251]], "relaxed_in": "r²SCAN+rVV10", "before_relaxation": {"source": "a calculated one from the Alexandria database", "space_group": "I4mm", "cell": {"a": 8.502, "c": 12.364}, "sites": [["Cs", "4b", 0, 0.5, 0], ["Pa", "2a", 0, 0, 0.2396], ["Te", "2a", 0, 0, 0.0113], ["I", "2a", 0, 0, 0.4871], ["I", "8c", 0.2497, 0.2497, 0.2511]]}}, "notes_on_the_results": {"notes": ["The formation energy is relative to bcc Cs, tetragonal Pa, trigonal Te and solid I₂.", "No moments survive from a start with parallel spins.", "The band gap is direct, at Γ."]}, "run_times": {"relaxation_and_ground_state": ["The learned potential PET-MAD, first guess at the structure, which DFT may not use (9 atoms): 10 s on 4 vCPUs (AMD EPYC).", "r²SCAN+rVV10 single point, 2 runs (9 atoms): 22 s (16 k-points) and 46 s (3×3×3 k-mesh, spin-polarised) on 4 vCPUs (Intel Xeon).", "r²SCAN+rVV10 relaxation (9 atoms, 3×3×3 k-mesh, 8 steps): 78 s on 4 vCPUs (Intel Xeon).", "r²SCAN+rVV10 relaxation (9 atoms, 5×5×5 k-mesh, 2 steps): 14 s on 16 vCPUs (Intel Xeon).", "r²SCAN+rVV10 single point with band energies, 2 runs (9 atoms, 3×3×3 k-mesh): 30 s (bands at 3 k-points) and 65 s (bands at 37 k-points) on 4 vCPUs (Intel Xeon).", "r²SCAN+rVV10+SOC single point with band energies, 2 runs (9 atoms, 16 k-points): 24 s (bands at 8 k-points) and 38 s (with a search for the band edges over many further k-points) on 16 vCPUs (Intel Xeon).", "Together these used 37 vCPU-minutes."]}}